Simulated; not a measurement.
{"formula": "Ba2AuTe3", "space_group": "Cmcm", "property": "electric field gradients and quadrupole couplings", "method": {"name": "r²SCAN+rVV10", "program": "dft", "known_error": "These runs use's own PAW data, which differ from the ground state's."}, "notes": ["The gradients are for atoms at rest. Vzz is the tensor's principal value of largest size. A coupling is the size of eQVzz/h, for the isotope's tabulated quadrupole moment Q (Stone, IAEA, INDC(NDS)-0833, 2021). A site's number counts its element's sites in the structure's order.", "Spin–orbit coupling is left out, which can move the gradients at and beside Au and Te. In our tests it moved some heavy elements' by next to nothing, and Bi's in Bi₂Se₃ by over half."], "caution": "Some of these results are doubtful; see the notes after them.", "values": {"sites": {"Ba1": {"Vzz_1e21_V_per_m2": -3.39, "asymmetry": 0.88, "isotope": "137Ba", "quadrupole_coupling_size_MHz": 19.3, "highest_NQR_line_MHz": 10.8}, "Ba2": {"Vzz_1e21_V_per_m2": -5.55, "asymmetry": 0.58, "isotope": "137Ba", "quadrupole_coupling_size_MHz": 31.7, "highest_NQR_line_MHz": 16.7}, "Au": {"Vzz_1e21_V_per_m2": -3.87, "asymmetry": 0.72, "Vzz_axis": "along a", "isotope": "197Au", "quadrupole_coupling_size_MHz": 51.1, "highest_NQR_line_MHz": 27.7}, "Te1": {"Vzz_1e21_V_per_m2": -31.2, "asymmetry": 0.54}, "Te2": {"Vzz_1e21_V_per_m2": 46.8, "asymmetry": 0.08}}}, "structure": {"cell": {"a": 4.77, "b": 13.627, "c": 13.342}, "sites": [["Ba", "4a", 0, 0, 0], ["Ba", "4c", 0, 0.252, 0.25], ["Au", "4c", 0, 0.5423, 0.25], ["Te", "4c", 0, 0.944, 0.25], ["Te", "8f", 0, 0.3335, 0.5809]], "relaxed_in": "r²SCAN+rVV10", "starting_structure": "a calculated one from the Alexandria database"}, "ground_state": {"method": "r²SCAN+rVV10", "program": "dft", "energy_above_hull_meV_per_atom": 111, "magnetic_order": "none"}, "notes_on_the_results": {"notes": ["By Löwdin's projections in the DFT code, Au's d orbitals hold 9.70 electrons, and dxy + dx²−y² − (dxz + dyz)/2 − dz² is +0.03, with z along the axis of Vzz. These counts move charge from anions to cations, so they compare only between sites with like neighbours, and to about 0.03 electron. A positive imbalance makes Vzz more positive, but uneven p orbitals, which aren't counted, often outweigh it.", "The gradient at Au is less sure than the known error says. Those of linear gold(I) were 11 to 38% too small, and those of square-planar gold(III) up to 1.9 mm/s off, most of all where the measured one is near zero.", "At Ba1, Ba2, Te1 and Te2, a coarser mesh of k-points may change the gradient by up to a quarter, or by 0.04 × 10²¹ V/m² where it is small.", "Where the asymmetry is near 1, Vzz's sign and axis say little."]}, "run_times": {"this_property": ["r²SCAN+rVV10 single point with electric field gradients (12 atoms, 450 k-points): 2.6 min on 4 vCPUs (Intel Xeon).", "r²SCAN+rVV10 single point with electric field gradients on a coarser k-mesh as a check (12 atoms, 216 k-points): 91 s on 4 vCPUs (Intel Xeon).", "r²SCAN+rVV10 single point (12 atoms, 216 k-points): 25 s on 16 vCPUs (Intel Xeon).", "Together these used 23 vCPU-minutes."]}}